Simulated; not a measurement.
{"formula": "CaCuSF", "space_group": "P4/nmm", "property": "band gap under pressure", "method": {"name": "r²SCAN, from cells of slightly less and more volume with the shape and atoms relaxed, at 0 K", "program": "dft", "known_error": "In our tests of r²SCAN on nine mostly stiff crystals without moments, the gap's dE/d ln V was on average 1.0 eV from the measured one and its dE/dP 7 meV per GPa, though a soft crystal's error per GPa can be many times that."}, "notes": ["The remaining notes are on the crystal's structure and ground state.", "r²SCAN puts Cu's and Ag's filled d levels too high, so such a compound's gap is typically 0.6 to 1.1 eV too narrow, and can close."], "structure": {"origin_choice": 2, "cell": {"a": 3.784, "c": 8.382}, "sites": [["Ca", "2c", 0.25, 0.25, 0.3402], ["Cu", "2a", 0.75, 0.25, 0], ["S", "2c", 0.25, 0.25, 0.8247], ["F", "2b", 0.75, 0.25, 0.5]], "relaxed_in": "r²SCAN", "starting_structure": "a calculated one, made by putting other elements into a structure from the Materials Project or the Crystallography Open Database and relaxing it with the learned potential PET-OMat"}, "values": {"gap_slope_with_pressure_meV_per_GPa": 63.8, "gap_slope_with_log_volume_eV": -5.25, "least_direct_gap_slope_with_log_volume_eV": -5.25, "hydrostatic_bulk_modulus_GPa": 82.3}, "ground_state": {"method": "r²SCAN", "program": "dft", "energy_above_hull_meV_per_atom": 3, "band_gap_eV": 2.09, "magnetic_order": "none"}, "notes_on_the_results": {"notes": ["With 2% less and more volume (steps of 0.02 in ln V), and the shape and atoms relaxed, the pressure changes by +1.72 and −1.57 GPa, which is a bulk modulus of 82.3 GPa. Each 1% of volume changes a by 0.29% and c by 0.41%.", "The r²SCAN gap changes by +105 meV when squeezed and by −105 meV when stretched, so dE/d ln V is −5.25 eV and dE/dP is 63.8 meV per GPa.", "The gap stays direct, so the least direct gap has nearly the same slope."]}, "run_times": {"this_property": ["r²SCAN relaxation in a fixed cell, 5 runs (8 atoms, 294 k-points): from 9 s (1 step) to 22 s (4 steps) on 4 vCPUs (AMD EPYC), summing to 66 s.", "r²SCAN single point with band energies, 3 runs (8 atoms, 72 k-points, bands at 26 k-points): 8 s each on 4 vCPUs (AMD EPYC), summing to 24 s.", "Together these used 6.0 vCPU-minutes."]}}